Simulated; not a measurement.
{"formula": "YAlSi", "space_group": "P-6m2", "property": "orbital make-up of the electronic states", "method": {"name": "r²SCAN, with Löwdin's projections of the states", "program": "our DFT code", "known_error": "In our tests on 61 crystals, our DFT code and VASP agreed within 0.05 eV on a centre and 1 point on a share nine times in ten, but another choice of orbitals often changes a share by 10 to 60% of itself, and typically moves a centre by 0.1 eV, or by 0.3 for an early metal's d and 0.7 for a metal's p."}, "notes": ["Our DFT code projects the states on free atoms' orbitals, made orthogonal by Löwdin's method, and our own script averages over energy, so counts and shares are approximate.", "A shell's centre is the mean energy of the middle 80% of its filled states, over all its element's atoms, and its marks are the means around their 10% and 90% points. Its count includes its share of the bonds, so a formally empty shell has one too.", "Energies are from the Fermi level, and states are counted down to −17 eV. A shell may have gaps between its marks, so its centre is a mean and needn't be a level. Weight in a distant band can pull a mark far out, and the centre too.", "Densities of states are of both spins, and are converged to about 5%, except beside narrow peaks and in dips. Those at the Fermi level are averaged over about 0.1 eV, so beside a steep edge they take in its tail.", "The rest of the states lies in shells that aren't named, such as most elements' outer s, or in no orbital, as between the atoms. Most metals' empty p shells aren't projected on, so their neighbours' counts and shares take in part of that weight.", "The d shell of Y is wide enough to take in part of the neighbours' states, so its weight in the filled states and at the Fermi level can be too high."], "values": {"filled_shells": {"Y 4d": {"electrons_per_atom": 2.3, "centre_eV": -2.51, "lower_mark_eV": -7.4, "upper_mark_eV": -0.6}, "Al 3p": {"electrons_per_atom": 2.2, "centre_eV": -4.04, "lower_mark_eV": -9.3, "upper_mark_eV": -1.3}, "Si 3p": {"electrons_per_atom": 3.1, "centre_eV": -3.7, "lower_mark_eV": -6.5, "upper_mark_eV": -1.6}}, "states_at_the_fermi_level_per_eV_per_atom": 0.12, "mean_states_per_eV_per_atom_in_ranges_from_the_fermi_level": {"−1.5 to 0 eV": 0.31, "−0.3 to 0 eV": 0.19, "0 to 0.3 eV": 0.12, "0 to 1.5 eV": 0.46}, "shares_at_the_fermi_level_percent": {"Y 4d": 54, "Al 3p": 23, "Si 3p": 11, "the rest": 12}, "states_at_the_fermi_level_per_eV_per_atom_of_its_element": {"Y 4d": 0.2, "Al 3p": 0.086, "Si 3p": 0.041}}, "structure": {"cell": {"a": 4.166, "c": 4.009}, "sites": [["Y", "1a", 0, 0, 0], ["Al", "1d", "1/3", "2/3", 0.5], ["Si", "1f", "2/3", "1/3", 0.5]], "relaxed_in": "r²SCAN", "starting_structure": "a calculated one from the Alexandria database"}, "ground_state": {"method": "r²SCAN", "program": "our DFT code", "energy_above_hull_meV_per_atom": 7, "magnetic_order": "none"}, "notes_on_the_results": {"notes": ["Within 1.5 eV of the Fermi level the density of states, per eV and atom and averaged over about 0.1 eV, is highest (0.71) at +0.75 eV. Within 1.5 eV of the Fermi level it is lowest (0.097) at +0.05 eV.", "The remaining notes are on the crystal's structure and ground state.", "The crystal lies 7 meV per atom above another structure of this formula, a measured one (COD 1533018) in space group Cmcm."]}, "run_times": {"this_property": ["Our DFT code, r²SCAN single point with density of states (3 atoms, 900 k-points, 5,184-point k-mesh for the density of states): 21 s on 4 vCPUs (Intel Xeon)."]}}